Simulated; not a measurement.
{"formula": "Mn3Ir", "space_group": "Pmmn", "property": "orbital make-up of the electronic states", "method": {"name": "r²SCAN, with Löwdin's projections of the states", "program": "our DFT code", "known_error": "In our tests on 61 crystals, our DFT code and VASP agreed within 0.05 eV on a centre and 1 point on a share nine times in ten, but another choice of orbitals often changes a share by 10 to 60% of itself, and typically moves a centre by 0.1 eV, or by 0.3 for an early metal's d and 0.7 for a metal's p."}, "notes": ["Our DFT code projects the states on free atoms' orbitals, made orthogonal by Löwdin's method, and our own script averages over energy, so counts and shares are approximate.", "A shell's centre is the mean energy of the middle 80% of its filled states, over all its element's atoms, and its marks are the means around their 10% and 90% points. Its count includes its share of the bonds, so a formally empty shell has one too.", "Energies are from the Fermi level, and states are counted down to −12 eV. A shell may have gaps between its marks, so its centre is a mean and needn't be a level. Weight in a distant band can pull a mark far out, and the centre too.", "Densities of states are of both spins, and are converged to about 5%, except beside narrow peaks and in dips. Those at the Fermi level are averaged over about 0.1 eV, so beside a steep edge they take in its tail.", "The rest of the states lies in shells that aren't named, such as most elements' outer s, or in no orbital, as between the atoms. Most metals' empty p shells aren't projected on, so their neighbours' counts and shares take in part of that weight.", "These states are calculated without spin–orbit coupling, which would split Ir 5d.", "The remaining notes are on the crystal's structure and ground state.", "r²SCAN can give a metal moments that are too large, or that the real one lacks, and can choose the wrong order.", "r²SCAN's large moments on Mn made several metals' volumes over 5% too large in our tests."], "caution": "The crystal's structure or ground state is in some doubt; see the notes after the results.", "values": {"filled_shells": {"Mn 3d": {"electrons_per_atom": 5.6, "centre_eV": -3.25, "lower_mark_eV": -5.0, "upper_mark_eV": -1.3}, "Ir 5d": {"electrons_per_atom": 8.2, "centre_eV": -3.14, "lower_mark_eV": -5.1, "upper_mark_eV": -1.2}}, "states_at_the_fermi_level_per_eV_per_atom": 0.55, "mean_states_per_eV_per_atom_in_ranges_from_the_fermi_level": {"−1.5 to 0 eV": 0.66, "−0.3 to 0 eV": 0.42, "0 to 0.3 eV": 0.64, "0 to 1.5 eV": 0.78}, "shares_at_the_fermi_level_percent": {"Mn 3d": 53, "Ir 5d": 16, "the rest": 31}, "states_at_the_fermi_level_per_eV_per_atom_of_its_element": {"Mn 3d": 0.39, "Ir 5d": 0.35}}, "structure": {"origin_choice": 2, "cell": {"a": 4.406, "b": 5.495, "c": 4.686}, "sites": [["Mn", "2a", 0.25, 0.25, 0.1562], ["Mn", "4e", 0.25, 0.5022, 0.6808], ["Ir", "2b", 0.25, 0.75, 0.1906]], "relaxed_in": "r²SCAN", "starting_structure": "a calculated one from the Alexandria database"}, "ground_state": {"method": "r²SCAN", "program": "our DFT code", "energy_above_hull_meV_per_atom": 21, "magnetic_order": "ferrimagnetic"}, "notes_on_the_results": {"notes": ["Within 1.5 eV of the Fermi level the density of states, per eV and atom and averaged over about 0.1 eV, is highest (1.11) at +1.25 eV. Within 1.5 eV of the Fermi level it is lowest (0.39) at −0.25 eV.", "The remaining notes are on the crystal's structure and ground state.", "The crystal lies 21 meV per atom above another structure of this formula, one built by analogy with a form of Re₃Ir, in space group Pm-3m.", "A non-collinear magnetic order, of which none was calculated, is likely to be lower."]}, "run_times": {"this_property": ["Our DFT code, r²SCAN single point with density of states (8 atoms, 448 k-points, 2,520-point k-mesh for the density of states, spin-polarised): 46 s on 16 vCPUs (AMD EPYC)."]}}